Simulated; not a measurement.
{"formula": "Co2RuIr9", "space_group": "P4/mmm", "property": "orbital make-up of the electronic states", "method": {"name": "r²SCAN, with Löwdin's projections of the states", "program": "our DFT code", "known_error": "In our tests on 61 crystals, our DFT code and VASP agreed within 0.05 eV on a centre and 1 point on a share nine times in ten, but another choice of orbitals often changes a share by 10 to 60% of itself, and typically moves a centre by 0.1 eV, or by 0.3 for an early metal's d and 0.7 for a metal's p."}, "notes": ["Our DFT code projects the states on free atoms' orbitals, made orthogonal by Löwdin's method, and our own script averages over energy, so counts and shares are approximate.", "A shell's centre is the mean energy of the middle 80% of its filled states, over all its element's atoms, and its marks are the means around their 10% and 90% points. Its count includes its share of the bonds, so a formally empty shell has one too.", "Energies are from the Fermi level, and states are counted down to −12 eV. A shell may have gaps between its marks, so its centre is a mean and needn't be a level. Weight in a distant band can pull a mark far out, and the centre too.", "Densities of states are of both spins, and are converged to about 5%, except beside narrow peaks and in dips. Those at the Fermi level are averaged over about 0.1 eV, so beside a steep edge they take in its tail.", "The rest of the states lies in shells that aren't named, such as most elements' outer s, or in no orbital, as between the atoms. Most metals' empty p shells aren't projected on, so their neighbours' counts and shares take in part of that weight.", "These states are calculated without spin–orbit coupling, which would split Ir 5d.", "The remaining notes are on the crystal's structure and ground state.", "r²SCAN puts the magnetic metals Cr, Fe and Co too low in energy beside many of their compounds, so one that has been made can seem unstable, most of all where that element is among its competing phases.", "r²SCAN can give a metal moments that are too large, or that the real one lacks, and can choose the wrong order."], "values": {"filled_shells": {"Co 3d": {"electrons_per_atom": 7.6, "centre_eV": -2.84, "lower_mark_eV": -5.3, "upper_mark_eV": -0.7}, "Ru 4d": {"electrons_per_atom": 7.2, "centre_eV": -3.55, "lower_mark_eV": -6.7, "upper_mark_eV": -0.8}, "Ir 5d": {"electrons_per_atom": 7.9, "centre_eV": -3.77, "lower_mark_eV": -6.6, "upper_mark_eV": -0.9}}, "states_at_the_fermi_level_per_eV_per_atom": 0.86, "mean_states_per_eV_per_atom_in_ranges_from_the_fermi_level": {"−1.5 to 0 eV": 1.1, "−0.3 to 0 eV": 0.92, "0 to 0.3 eV": 0.86, "0 to 1.5 eV": 1.04}, "shares_at_the_fermi_level_percent": {"Ir 5d": 66, "Co 3d": 19, "Ru 4d": 8, "the rest": 7}, "states_at_the_fermi_level_per_eV_per_atom_of_its_element": {"Co 3d": 0.99, "Ru 4d": 0.88, "Ir 5d": 0.76}}, "structure": {"cell": {"a": 3.798, "c": 11.404}, "sites": [["Co", "2g", 0, 0, 0.3383], ["Ru", "1a", 0, 0, 0], ["Ir", "1c", 0.5, 0.5, 0], ["Ir", "2e", 0, 0.5, 0.5], ["Ir", "2h", 0.5, 0.5, 0.3334], ["Ir", "4i", 0, 0.5, 0.1673]], "relaxed_in": "r²SCAN", "starting_structure": "a calculated one from the Alexandria database"}, "ground_state": {"method": "r²SCAN", "program": "our DFT code", "energy_above_hull_meV_per_atom": 26, "magnetic_order": "antiferromagnetic"}, "notes_on_the_results": {"notes": ["Within 1.5 eV of the Fermi level the density of states, per eV and atom and averaged over about 0.1 eV, is highest (1.41) at +1.05 eV. Within 1.5 eV of the Fermi level it is lowest (0.64) at the upper end of that range."]}, "run_times": {"this_property": ["Our DFT code, r²SCAN single point with density of states (24 atoms, 225 k-points, 1,377-point k-mesh for the density of states, spin-polarised): 4.6 min on 16 vCPUs (AMD EPYC)."]}}